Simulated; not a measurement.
{"formula": "LaTaO4", "space_group": "Pbca", "property": "core-level shift in X-ray photoemission", "of": {"line": "Ta 4f", "reference": "tantalum, in space group 229"}, "method": {"name": "r²SCAN without spin–orbit coupling, with a core electron taken out of one atom in a supercell of 96 atoms, and the valence electrons relaxed (ΔSCF). Our own script subtracts the reference crystal's result", "program": "VASP 6.6.1, with our DFT code and pydefect 0.10.1 for a charged supercell's images", "known_error": "In our tests on 16 lines of oxides with a gap, 11 shifts were 0.4 to 1.5 eV above the measured ones, by 1.1 on average, and the others, which were Ti's and those of the narrow-gap Bi₂O₂Se, were up to 0.8 below them."}, "notes": ["The hole leaves the supercell charged. The screening part includes a correction of +0.40 eV for its periodic images, with the electrons' permittivity of 4.5 to 4.8 that our DFT code gives in r²SCAN.", "Counted from the valence band's top, as the known error's measurements of such crystals are too, a shift tells as much of that top as of the atom's charge. Counted from the Fermi level, as most spectra are, the line would lie higher by up to that top's real distance from the conduction band. The top is r²SCAN's, whose error differs between kinds of state, so a small shift between two crystals with unlike tops may be the functional's.", "A positive shift is a higher binding energy than the reference's. The initial-state part is from the level's depth in the ground state, and the screening part is positive where the hole is screened less well than in the reference. Satellites, vibrations and surfaces are left out.", "The level's depth is from the crystal's own cell, and the screening part from two runs of the supercell with the same settings, with the hole and without. There the hole's atom is a species of its own, and the others may have softer PAW files.", "The reference was calculated at its measured structure.", "The remaining notes are on the crystal's structure and ground state.", "A real form can lie above another if it is made at high pressure or temperature. DFT can also misrank two forms, as r²SCAN puts rutile above anatase, and hcp Co above bcc.", "In a wide-gap oxide of Ti, V, Nb, Ta, Mo or W, the gap in r²SCAN is typically 0 to 15% below the measured edge of absorption, by our tests."], "values": {"binding_energy_from_the_valence_band_top_eV": 23.43, "binding_energy_shift_eV": 1.83, "initial_state_part_eV": -0.01, "screening_part_eV": 1.84, "counted_from": "the valence band's top", "reference_counted_from": "the Fermi level"}, "structure": {"cell": {"a": 7.523, "b": 7.962, "c": 11.1}, "sites": [["La", "8c", 0.247, 0.1275, 0.0262], ["Ta", "8c", 0.0003, 0.6156, 0.7503], ["O", "8c", 0.0021, 0.1265, 0.2472], ["O", "8c", 0.07, 0.122, 0.5801], ["O", "8c", 0.0685, 0.6266, 0.5793], ["O", "8c", 0.2499, 0.126, 0.8067]], "relaxed_in": "r²SCAN", "starting_structure": "a calculated one from the Materials Project"}, "ground_state": {"method": "r²SCAN", "program": "our DFT code", "energy_above_hull_meV_per_atom": 19, "magnetic_order": "none"}, "notes_on_the_results": {"notes": ["The remaining notes are on the crystal's structure and ground state.", "The crystal's structure is within 0.1 Å of space group Pbcm.", "The crystal lies 19 meV per atom above another structure of this formula, a measured one (COD 1528966) in space group P2_1/c."]}, "run_times": {"this_property": ["Our DFT code, r²SCAN DFPT permittivity and Born charges with their ground state (48 atoms, 18 k-points, further k-points of its own for the field's response): 78 s on 16 vCPUs (AMD EPYC).", "pydefect, image-charge correction: 1 s on 4 vCPUs (AMD EPYC).", "Its runs, timed or not, include those on its reference."]}}